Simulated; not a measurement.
{"step": "chd* → cyclo[CH2CHCHCHCHCH]* + H*", "covered_by": "(Cp)*, 3 in the cell, or 1.9 a nm²", "abbreviations": {"chd": "1,3-cyclohexadiene, C6H8", "Cp": "cyclopentadienyl, C5H5"}, "face": "Ru(0001)", "about": "Part of a network of reactions for the thermal atomic layer deposition of Ru on itself. The slab was cut from the crystal at rev-vdW-DF2's lattice (a = 2.711, c = 4.276 Å), and is 6.4 Å thick, with its lowest 50% of atoms held. In rev-vdW-DF2's tests of this slab with Cl, CO and an adatom, a finer k-mesh than the energies' moved an energy of adsorption by up to 0.01 eV (0.5%), a wider cell (where the site was the same) by 0.01 eV (0.6%), and more held layers by 0.07 eV (3.3%), where the percentages are of those energies' mean size.", "method": "Plane-wave PAW DFT in our DFT code. rev-vdW-DF2 made the structures and vibrations, from starts that learned potentials proposed, and r²SCAN+rVV10, optB88-vdW and RPBE are single points on those structures. optB88-vdW is close kin to rev-vdW-DF2, so their agreement shows little. RPBE has no dispersion, so it binds large fragments too weakly, to the slab and to each other. A star marks what is adsorbed. Energies are electronic, with no zero-point energy unless they say so. PET-MAD ran with D3 dispersion. The slab is Ru100, with its lowest 50 atoms held, in a cell of 1.59 nm² by 22.5 Å, with a dipole correction. Its k-mesh is 2×2 shifted for structures and 3×3 shifted for energies, which are extrapolated from a Gaussian smearing of 0.2 eV. Each energy had a search for lower electronic states. rev-vdW-DF2's also tested for a magnet, and the other methods have spin only where it found one. In a bond or a structure the slab's atoms are marked (s) and the layer's (l), and z is from the slab's highest atom under the layer alone. Atoms count as bonded within 1.22 times the sum of their covalent radii plus 0.1 Å, and hollows of different stacking aren't told apart. Wavenumbers are with the slab held still, so by the reduced mass the stretch of a bond to one of its atoms is too low, by up to about half where that atom is much the lighter. The layer is held still too, so the stretch of a heavy atom's bond to one of its light atoms can be several times too low. The layer's copies are spectators, and whatever the equation names is added to them. Every structure has that same count, which stay whole on the slab but are arranged anew, and its energy is taken against the layer alone, as its own search arranged it, which needn't be the lowest way. What is added can squeeze the spectators into the rest of a small cell, which can cost more than on a wide face at this coverage. Only a metal atom that is added, bare or in a complex, may bond to spectators, and not if one of its ligands is their like. Any other bond to one counts as another species, and so as another step. Whether such a layer would form, or last at a process's temperature, isn't tested here. Each reactant and product is at its lowest found, in a cell of its own with the whole layer.", "the_layer_alone_in_rev-vdW-DF2": {"copies_by_their_bonds": {"C to 1 Ru (×5)": 3}}, "search": "The learned potential PET-MAD began 18 scans and 40 guesses with the bonds half made, tried tops in 64 further arrangements of the spectators, and refined the lowest. DFT tried 3 of its lowest paths, and a lower one may exist. Moves between sites, of the spectators too, are taken to be faster than the step.", "known_errors": ["Against 15 barriers of small molecules on Ru, Rh, Ir and NiAl, derived from measurements (three are those of functionals that match molecular beams, one of them RPBE), the mean absolute error was 0.41 eV (46% of the mean size) in rev-vdW-DF2, 0.50 (55%) in r²SCAN+rVV10, 0.35 (39%) in optB88-vdW and 0.16 (18%) in RPBE. On average rev-vdW-DF2 put the 7 from the gas 0.56 eV (77%) too low, the 5 splittings on the surface 0.29 eV (31%) too low and the 3 recombinations 0.28 eV (22%) too high. In rev-vdW-DF2, 29 differences between them of over 0.2 eV (0.87 on average) were 58% off, and 86% had the right sign. So rev-vdW-DF2 missed our pass mark (0.2 eV and 25%, with differences under 50% off and 85% right in sign). RPBE met it. Trends between faces are barely tested. No measured case had a halogen, a precursor or a large ligand, or was on Mo or a silicide.", "That check is of clean faces. Among spectators only two values were checked, water's binding among O on Ru and CO's barrier to burning among O on Rh (with 0.44 of a layer, against the measured 0.5), and the mean absolute error was 0.18 eV (20% of the mean size) in rev-vdW-DF2, 0.33 (37%) in r²SCAN+rVV10, 0.18 (21%) in optB88-vdW and 0.27 (30%) in RPBE. These are too few for a pass.", "A lower arrangement may exist. A fragment that is no step's reactant has seldom had such a start.", "Of 161 random states and tops on covered faces, a search twice as long from another seed found one lower by over 0.1 eV for 29 (18%), by 1.12 eV at most, and only a higher one for 25. It found one for 1 of the 2 that had none.", "In 14 random cases with no spin in the narrower cells, VASP's r²SCAN+rVV10 gave the saddles' heights over their two ends within 0.008 eV of this program's on average (1.0% of their mean size), and 0.04 eV at worst."], "outcome": "The top is a saddle that was converged on DFT's forces, with a negative curvature along its mode. DFT relaxations from its two sides gave the structures before and after it. Those could stop at 0.05 eV/Å, so either may be a shelf and no true minimum.", "top_above_the_reactants_eV": {"covered": {"rev-vdW-DF2": 0.1, "r²SCAN+rVV10": 0.11, "optB88-vdW": 0.18, "RPBE": 0.2, "range": "0.10 eV, 68% of their mean size (0.08 eV without RPBE)"}, "clean": {"rev-vdW-DF2": 0.02, "r²SCAN+rVV10": 0.02, "optB88-vdW": 0.09, "RPBE": 0.1}}, "top_above_the_free_molecule_eV": {"covered": {"rev-vdW-DF2": -1.95, "r²SCAN+rVV10": -2.31, "optB88-vdW": -1.73, "RPBE": 0.14, "range": "2.45 eV, 160% of their mean size (0.58 eV without RPBE)", "signs": "differ, but only by RPBE's"}, "clean": {"rev-vdW-DF2": -2.46, "r²SCAN+rVV10": -2.87, "optB88-vdW": -2.2, "RPBE": -0.62}}, "rise_of_the_top_from_the_clean_face_eV": {"rev-vdW-DF2": 0.51, "r²SCAN+rVV10": 0.56, "optB88-vdW": 0.47, "RPBE": 0.75, "range": "0.28 eV, 49% of their mean size (0.09 eV without RPBE)", "signs": "agree"}, "rates": {"about": "By transition-state theory, at kT/h over the highest in free energy of the top and the two sides, with no tunnelling, diffusion or count of equivalent paths. Where two fragments meet, a constant is per site, and is to be multiplied by both coverages. The adsorbate's atoms vibrate harmonically on a rigid slab, with imaginary modes and those under 50 cm⁻¹ raised to that, which understates the entropy of what is loosely bound. They leave out the layer's own vibrations and the entropy of its arrangements. The products apart have no energy here, so no rise to them is counted.", "°C": [200, 300, 400], "forward": {"rev-vdW-DF2_zero_point_change_to_the_top_eV": -0.13, "rev-vdW-DF2_prefactor_over_the_top_at_300_°C_per_s": "6.3e+12", "log10_rate_constant_per_s": {"rev-vdW-DF2": [13.0, 13.0, 13.0], "r²SCAN+rVV10": [12.9, 12.9, 13.0], "optB88-vdW": [12.1, 12.3, 12.4], "RPBE": [11.9, 12.1, 12.3], "range": [1.1, 0.9, 0.7], "range_without_RPBE": [0.9, 0.7, 0.6]}}, "from_the_gas": {"about": "Of an ideal gas that is trapped at every collision, and then either leaves or takes this step, on 15 sites a nm². It assumes a free way to where the path begins, which may be a ready hole in the layer, so the real chance may be orders of magnitude lower.", "collisions_per_site_and_s_at_10_Pa": [9000.0, 8200.0, 7600.0], "log10_chance_per_collision_if_the_way_in_is_free": {"rev-vdW-DF2": [0.0, 0.0, 0.0], "r²SCAN+rVV10": [0.0, 0.0, 0.0], "optB88-vdW": [0.0, 0.0, 0.0], "RPBE": [-5.3, -5.2, -5.1], "range": [5.3, 5.2, 5.1], "range_without_RPBE": [0.0, 0.0, 0.0]}}}, "in_rev-vdW-DF2": {"apart": {"chd*": "C to 1 Ru (×3); C to 2 Ru; H to 1 Ru", "H*": "H to 3 Ru"}, "along_the_path": {"before": {"eV_against_the_top_on_the_structures_mesh": -0.09, "parting_C10–H11_Å": 1.14, "bonded": "C to 1 Ru (×3); C to 2 Ru; H to 1 Ru"}, "top": {"eV_against_the_top_on_the_structures_mesh": 0.0, "parting_C10–H11_Å": 1.38, "bonded": "C to 1 Ru (×5); H to 1 Ru"}, "after": {"eV_against_the_top_on_the_structures_mesh": -0.51, "parting_C10–H11_Å": 2.3, "bonded": "C to 1 Ru (×5); H to 3 Ru"}}, "at_the_top": {"bonds_to_the_slab_Å": {"C1–Ru(s)": [2.13], "C3–Ru(s)": [2.45], "C5–Ru(s)": [2.17], "C10–Ru(s)": [2.3], "H11–Ru(s)": [1.73], "C13–Ru(s)": [2.34]}, "own_bonds_Å": {"C1–C3": 1.45, "C3–C5": 1.44, "C5–C7": 1.52, "C7–C10": 1.52, "C10–H11": 1.38, "C1–C13": 1.46, "C10–C13": 1.47}, "bader_charge_e": -0.48, "bader_charges_e": {"C1": -0.12, "C3": -0.14, "C5": -0.11, "C7": 0.06, "C10": -0.08, "C13": -0.13}, "work_function_eV": {"the_layer_alone": 3.97, "with_it": 3.61}, "wavenumbers_cm-1": "543i 89 108 113 212 268 297 417 507 513 515 590 629 722 761 808 820 862 896 910 941 982 1043 1086 1110 1118 1170 1232 1268 1311 1336 1353 1367 1408 1715 2846 2882 2897 2943 2963 2992 3035", "to_the_nearest_spectators_Å": ["H4–H(l) 2.51", "H14–H(l) 2.55", "H12–H(l) 2.66"], "structure_Å": "C1 0.00 0.00 2.03; H2 -0.05 0.98 2.50; C3 1.27 -0.69 1.96; H4 2.18 -0.09 2.15; C5 1.35 -2.12 2.14; H6 2.33 -2.48 2.49; C7 0.17 -2.76 2.85; H8 0.22 -3.86 2.74; H9 0.22 -2.54 3.94; C10 -1.17 -2.24 2.33; H11 -1.46 -3.19 1.37; H12 -2.03 -2.55 2.94; C13 -1.21 -0.81 1.99; H14 -2.14 -0.29 2.26; Ru(s) 0.00 0.28 -0.09; Ru(s) 1.37 -2.12 -0.02; Ru(s) -1.39 -2.09 0.05; H(l) 3.49 2.01 2.57; H(l) -2.72 2.18 2.52; H(l) -4.47 -3.55 2.53"}}, "notes": ["Some of the clean face's values are from a cell of another width."], "doubts": ["The barrier to getting through the layer from the gas has no estimate here, and may be what limits this step."], "run_times": ["a search for a fragment's layers with the learned potential PET-MAD (180 atoms): 3,117 s on 16 vCPUs (AMD EPYC).", "anneals by molecular dynamics, and relaxations with a learned potential, and not DFT (130 atoms): 112 s on one shared H100.", "relaxations with a learned potential, and not DFT (130 atoms): 1 s on one shared H100.", "rev-vdW-DF2 relaxation of a slab in our DFT code, 4 runs (130 atoms): 353 to 556 s each on 16 vCPUs (AMD EPYC).", "rev-vdW-DF2 single point on a slab in our DFT code, with a search for lower electronic states, 4 runs (130 to 144 atoms): 76 to 1,208 s each on 16 vCPUs (AMD EPYC).", "a search for a fragment's poses with the learned potential PET-MAD (114 atoms): 1,292 s on 16 vCPUs (Intel Xeon).", "a search for a step's saddles with the learned potential PET-MAD, 2 runs (114 to 144 atoms): 1,261 to 1,332 s each on 16 vCPUs (AMD EPYC).", "a search for a fragment's poses among spectators with the learned potential PET-MAD (144 atoms): 538 s on 16 vCPUs (Intel Xeon).", "rev-vdW-DF2 search for a saddle and its ends in our DFT code, with the learned potential PET-MAD choosing the steps (144 atoms): 2,080 s on 16 vCPUs (AMD EPYC).", "r²SCAN+rVV10 single point on a slab in our DFT code, with a search for lower electronic states, 2 runs (130 to 144 atoms): 415 to 433 s each on 16 vCPUs (AMD EPYC).", "optB88-vdW single point on a slab in our DFT code, with a search for lower electronic states, 2 runs (130 to 144 atoms): 117 to 132 s each on 16 vCPUs (AMD EPYC).", "RPBE single point on a slab in our DFT code, with a search for lower electronic states, 2 runs (130 to 144 atoms): 101 to 126 s each on 16 vCPUs (AMD EPYC, Intel Xeon).", "rev-vdW-DF2 force constants of an adsorbate by finite differences in our DFT code, 3 runs (144 atoms): 841 to 2,382 s each on 16 vCPUs (AMD EPYC, Intel Xeon)."]}